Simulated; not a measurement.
{"formula": "Na6Mn2V4O15", "space_group": "P2/c", "property": "electric field gradients and quadrupole couplings", "method": {"name": "r²SCAN+U (U = 1.7 eV on Mn and 1 eV on V)", "program": "dft", "known_error": "In our tests on 74 crystals, none a known magnet or with a U, 83 quadrupole couplings lay typically 10% from the measured ones, but small ones can be far off, and in four salts with nearly degenerate d orbitals Fe's Mössbauer splittings were mostly 1.6 to 3 times too large."}, "notes": ["The gradients are for atoms at rest. Vzz is the tensor's principal value of largest size. A coupling is the size of eQVzz/h, for the isotope's tabulated quadrupole moment Q (Stone, IAEA, INDC(NDS)-0833, 2021). A site's number counts its element's sites in the structure's order.", "The gradients are those of the magnetic state, whose order, uneven filling of the orbitals or slight distortion can give a site a gradient or an asymmetry that the structure's symmetry forbids. Where it makes a site's atoms differ, the largest is given. An NQR line leaves out the hyperfine field of that order, which would split it.", "The remaining notes are on the crystal's structure and ground state.", "In our tests on oxides of divalent Mn or Ni, the gap in r²SCAN with a U was mostly too narrow, by up to 1.8 eV.", "r²SCAN+U can choose the wrong magnetic order, or give one to a crystal that really has none."], "caution": "Some of these results are doubtful; see the notes after them.", "structure": {"cell": {"a": 7.326, "b": 5.507, "c": 17.191, "beta": 90.18}, "sites": [["Na", "2e", 0, 0.2628, 0.25], ["Na", "2f", 0.5, 0.3222, 0.25], ["Na", "4g", 0.0393, 0.2277, 0.5946], ["Na", "4g", 0.5058, 0.2316, 0.9209], ["Mn", "4g", 0.2461, 0.2447, 0.4096], ["V", "4g", 0.239, 0.2295, 0.7705], ["V", "4g", 0.241, 0.2707, 0.0533], ["O", "2e", 0, 0.7507, 0.25], ["O", "4g", 0.0594, 0.2305, 0.1162], ["O", "4g", 0.2123, 0.0763, 0.9764], ["O", "4g", 0.2419, 0.5623, 1.0163], ["O", "4g", 0.2699, 0.5709, 0.3444], ["O", "4g", 0.2768, -0.0625, 0.7977], ["O", "4g", 0.3434, 0.3169, 0.6899], ["O", "4g", 0.4516, 0.2067, 0.0905]], "relaxed_in": "r²SCAN+U (U = 1.7 eV on Mn and 1 eV on V)", "starting_structure": "a calculated one from the Materials Project"}, "values": {"sites": {"Na1": {"Vzz_1e21_V_per_m2": -1.55, "asymmetry": 0.56, "Vzz_axis": "towards a neighbouring O", "isotope": "23Na", "quadrupole_coupling_size_MHz": 3.89, "highest_NQR_line_MHz": 2.05}, "Na2": {"Vzz_1e21_V_per_m2": 0.81, "asymmetry": 0.04, "Vzz_axis": "at 84° to its shortest bond (to O)", "isotope": "23Na", "quadrupole_coupling_size_MHz": 2.05, "highest_NQR_line_MHz": 1.02}, "Na3": {"Vzz_1e21_V_per_m2": -1.0, "asymmetry": 0.52, "Vzz_axis": "at 31° to its shortest bond (to O)", "isotope": "23Na", "quadrupole_coupling_size_MHz": 2.52, "highest_NQR_line_MHz": 1.32}, "Na4": {"Vzz_1e21_V_per_m2": -0.72, "asymmetry": 0.64, "Vzz_axis": "at 29° to its shortest bond (to O)", "isotope": "23Na", "quadrupole_coupling_size_MHz": 1.82, "highest_NQR_line_MHz": 0.967}, "Mn": {"Vzz_1e21_V_per_m2": 2.67, "asymmetry": 0.56, "isotope": "55Mn", "quadrupole_coupling_size_MHz": 21.3, "highest_NQR_line_MHz": 6.06}, "V1": {"Vzz_1e21_V_per_m2": 6.86, "asymmetry": 0.4, "isotope": "51V", "quadrupole_coupling_size_MHz": 8.63, "highest_NQR_line_MHz": 1.82}, "V2": {"Vzz_1e21_V_per_m2": -3.07, "asymmetry": 0.64, "isotope": "51V", "quadrupole_coupling_size_MHz": 3.87, "highest_NQR_line_MHz": 0.792}, "O1": {"Vzz_1e21_V_per_m2": 4.61, "asymmetry": 0.13, "isotope": "17O", "quadrupole_coupling_size_MHz": 2.85, "highest_NQR_line_MHz": 0.853}, "O2": {"Vzz_1e21_V_per_m2": 2.38, "asymmetry": 0.45, "isotope": "17O", "quadrupole_coupling_size_MHz": 1.47, "highest_NQR_line_MHz": 0.426}, "O3": {"Vzz_1e21_V_per_m2": 3.14, "asymmetry": 0.28, "isotope": "17O", "quadrupole_coupling_size_MHz": 1.94, "highest_NQR_line_MHz": 0.574}, "O4": {"Vzz_1e21_V_per_m2": 2.82, "asymmetry": 0.22, "isotope": "17O", "quadrupole_coupling_size_MHz": 1.74, "highest_NQR_line_MHz": 0.518}, "O5": {"Vzz_1e21_V_per_m2": -3.04, "asymmetry": 0.99, "isotope": "17O", "quadrupole_coupling_size_MHz": 1.88, "highest_NQR_line_MHz": 0.498}, "O6": {"Vzz_1e21_V_per_m2": -2.36, "asymmetry": 0.85, "isotope": "17O", "quadrupole_coupling_size_MHz": 1.46, "highest_NQR_line_MHz": 0.397}, "O7": {"Vzz_1e21_V_per_m2": 2.13, "asymmetry": 0.83, "isotope": "17O", "quadrupole_coupling_size_MHz": 1.32, "highest_NQR_line_MHz": 0.358}, "O8": {"Vzz_1e21_V_per_m2": 2.64, "asymmetry": 0.13, "isotope": "17O", "quadrupole_coupling_size_MHz": 1.63, "highest_NQR_line_MHz": 0.488}}}, "ground_state": {"method": "r²SCAN+U", "program": "dft", "energy_above_hull_meV_per_atom": 7, "magnetic_order": "ferromagnetic", "kind_of_order_is_decided_in_this_method": false}, "notes_on_the_results": {"notes": ["Where the asymmetry is near 1, Vzz's sign and axis say little.", "The remaining notes are on the crystal's structure and ground state.", "The crystal's relaxation moved far from the starting structure.", "The magnetic order is undecided, since the lowest states are too close to rank with confidence."]}, "run_times": {"this_property": ["r²SCAN+U single point with electric field gradients (54 atoms, 64 k-points, spin-polarised): 1.8 min on 16 vCPUs (AMD EPYC)."]}}